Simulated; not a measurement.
{"formula": "LiRh2Ge", "space_group": "Fm-3m", "property": "relaxed structure and formation energy", "method": {"name": "r²SCAN", "program": "dft", "known_error": "On alloys and other crystals with few anions or none in our tests, it missed measured formation enthalpies by 0.05 eV per atom and volumes by 1.5% on average. Its competing phases and elements may have used one too. Put on one zero, their energies agreed within 0.13 meV per atom in nine of ten, but about one magnetic run in fifty ended in another state."}, "notes": ["A learned potential took the relaxation's first steps, and DFT finished it. No distortion of lower symmetry was looked for, except any that an order of spins or orbitals brings, so the crystal may be unstable against one.", "The hull is built from a list of measured and predicted phases of these elements, in the same method. Most of those were relaxed by a learned potential and then loosely by DFT, which in a few left the potential's cell as it was.", "In our tests the cohesive energies of 22 transition metals missed by 0.4 eV per atom on average, and a compound carries its elements' errors in proportion.", "The states at the Fermi level are averaged over about 0.1 eV.", "The formation energy is relative to bcc Li, fcc Rh and diamond Ge.", "Our list of phases has no other structure of this formula, so none was compared."], "values": {"formation_energy_eV_per_atom": -0.673, "energy_above_hull_meV_per_atom": 0, "cohesive_energy_eV_per_atom": 4.76, "band_gap_eV": 0.0, "states_at_fermi_level_per_eV_per_atom": 0.25, "unenhanced_sommerfeld_coefficient_mJ_per_K2_per_mol_of_atoms": 0.59, "density_g_per_cm3": 9.42, "volume_Å3_per_atom": 12.58, "magnetic_order": "none", "dimensions_of_bonding": 3, "is_polar": false, "nearest_neighbours_Å": {"Li–Rh": 2.54, "Rh–Ge": 2.54}, "neighbours": {"Li": "8 Rh at 2.54 Å and 6 Ge at 2.93 Å", "Rh": "4 Li at 2.54 Å, 4 Ge at 2.54 Å and 6 Rh at 2.93 Å", "Ge": "8 Rh at 2.54 Å and 6 Li at 2.93 Å"}, "lowest_mixture_of_other_formulas": [{"formula": "Li3Rh2Ge2", "space_group": "R-3m", "share_of_atoms": 0.477, "formation_energy_eV_per_atom": -0.604, "structure_is_by_analogy": true}, {"formula": "Rh2Ge", "space_group": "Pnma", "share_of_atoms": 0.341, "formation_energy_eV_per_atom": -0.468, "structure_is_from": "the Materials Project"}, {"formula": "LiRh3", "space_group": "Imm2", "share_of_atoms": 0.182, "formation_energy_eV_per_atom": -0.138, "structure_is_from": "the Materials Project"}], "energy_above_that_mixture_meV_per_atom": -200}, "structure": {"cell": {"a": 5.86}, "sites": [["Li", "4a", 0, 0, 0], ["Rh", "8c", 0.25, 0.25, 0.25], ["Ge", "4b", 0.5, 0.5, 0.5]], "relaxed_in": "r²SCAN", "before_relaxation": {"source": "a calculated one from the Materials Project", "space_group": "Fm-3m", "cell": {"a": 5.865}, "sites": [["Li", "4a", 0, 0, 0], ["Rh", "8c", 0.25, 0.25, 0.25], ["Ge", "4b", 0.5, 0.5, 0.5]]}}, "notes_on_the_results": {"notes": ["The relaxed crystal is itself among the listed phases, one from the Materials Project, and the Materials Project or the COD lists a sample in its space group.", "No lower state came from starting with parallel spins."]}, "run_times": {"relaxation_and_ground_state": ["r²SCAN single point, 4 runs (4 atoms): from 3 s (9×9×9 k-mesh, light settings) to 5 s (6×6×6 k-mesh, spin-polarised) on 4 vCPUs, summing to 15 s.", "r²SCAN relaxation, 2 runs (4 atoms, 4 steps): 4 s (9×9×9 k-mesh) and 9 s (16×16×16 k-mesh) on 4 vCPUs (Intel Xeon 6975P-C).", "r²SCAN single point with band energies (4 atoms, 1,024 k-points, bands at 145 k-points): 5 s on 4 vCPUs (Intel Xeon 6975P-C).", "Together these used 2.2 vCPU-minutes."]}}